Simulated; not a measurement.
{"formula": "ScNi12Sn3", "space_group": "P4/mmm", "property": "electric field gradients and quadrupole couplings", "method": {"name": "r²SCAN", "program": "our DFT code", "known_error": "In our tests on 74 crystals, none a known magnet or with a U, 83 quadrupole couplings lay typically 10% from the measured ones, but small ones can be far off, and in four salts with nearly degenerate d orbitals Fe's Mössbauer splittings were mostly 1.6 to 3 times too large."}, "notes": ["The gradients are for atoms at rest. Vzz is the tensor's principal value of largest size. A coupling is the size of eQVzz/h, for the isotope's tabulated quadrupole moment Q (Stone, IAEA, INDC(NDS)-0833, 2021). A site's number counts its element's sites in the structure's order.", "Spin–orbit coupling is left out, which can move the gradients at and beside Sn. In our tests it moved some heavy elements' by next to nothing, and Bi's in Bi₂Se₃ by over half.", "The gradients are those of the magnetic state, whose order, uneven filling of the orbitals or slight distortion can give a site a gradient or an asymmetry that the structure's symmetry forbids. Where it makes a site's atoms differ, the largest is given. An NQR line leaves out the hyperfine field of that order, which would split it."], "caution": "Some of these results are doubtful; see the notes after them.", "values": {"sites": {"Sc": {"Vzz_1e21_V_per_m2": 0.84, "asymmetry": 0.0, "Vzz_axis": "along c", "isotope": "45Sc", "quadrupole_coupling_size_MHz": 4.48, "highest_NQR_line_MHz": 0.961}, "Ni1": {"Vzz_1e21_V_per_m2": -2.11, "asymmetry": 0.0, "isotope": "61Ni", "quadrupole_coupling_size_MHz": 8.28, "highest_NQR_line_MHz": 4.14}, "Ni2": {"Vzz_1e21_V_per_m2": -3.94, "asymmetry": 0.0, "isotope": "61Ni", "quadrupole_coupling_size_MHz": 15.4, "highest_NQR_line_MHz": 7.71}, "Ni3": {"Vzz_1e21_V_per_m2": -3.5, "asymmetry": 0.0, "isotope": "61Ni", "quadrupole_coupling_size_MHz": 13.7, "highest_NQR_line_MHz": 6.85}, "Ni4": {"Vzz_1e21_V_per_m2": -2.34, "asymmetry": 0.06, "isotope": "61Ni", "quadrupole_coupling_size_MHz": 9.15, "highest_NQR_line_MHz": 4.58}, "Ni5": {"Vzz_1e21_V_per_m2": -4.35, "asymmetry": 0.01, "isotope": "61Ni", "quadrupole_coupling_size_MHz": 17.0, "highest_NQR_line_MHz": 8.52}, "Sn1": {"Vzz_1e21_V_per_m2": 0.43, "asymmetry": 0.0}, "Sn2": {"Vzz_1e21_V_per_m2": 0.23, "asymmetry": 0.0}}}, "structure": {"cell": {"a": 3.694, "c": 14.669}, "sites": [["Sc", "1a", 0, 0, 0], ["Ni", "1c", 0.5, 0.5, 0], ["Ni", "1d", 0.5, 0.5, 0.5], ["Ni", "2h", 0.5, 0.5, 0.2506], ["Ni", "4i", 0, 0.5, 0.1245], ["Ni", "4i", 0, 0.5, 0.3744], ["Sn", "1b", 0, 0, 0.5], ["Sn", "2g", 0, 0, 0.249]], "relaxed_in": "r²SCAN", "starting_structure": "a calculated one, made by putting other elements into a structure from the Materials Project or the Crystallography Open Database and relaxing it with the learned potential PET-OMat"}, "ground_state": {"method": "r²SCAN", "program": "our DFT code", "energy_above_hull_meV_per_atom": 23, "magnetic_order": "ferromagnetic", "kind_of_order_is_decided_in_this_method": false}, "notes_on_the_results": {"notes": ["The gradient at Ni1, Ni2, Ni3, Ni4 and Ni5 is less sure than the known error says. In our repeats of gradients over 0.3 × 10²¹ V/m² that passed our other checks, our DFT code's and VASP's sizes differed by over a quarter at 17 of 48 sites of Ni and 12 of 44 of Ir, against 4% of all others.", "At Ni1, Ni2, Ni3, Ni4, Ni5, Sn1 and Sn2, a coarser mesh of k-points may change the gradient by up to a quarter, or by 0.04 × 10²¹ V/m² where it is small.", "The remaining notes are on the crystal's structure and ground state.", "The magnetic order is undecided, since the lowest states are too close to rank with confidence. DFT often gives a metal weak moments that the real one lacks, so this one's may not be real."]}, "run_times": {"this_property": ["Our DFT code, r²SCAN single point with electric field gradients, 2 runs (16 atoms, spin-polarised): 40 s (484 k-points) and 3.6 min (864 k-points) on 16 vCPUs."]}}